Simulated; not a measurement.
{"material": "amorphous SiO₂/largely crystalline HfO₂ with an oxide layer of 75% Ba and 25% Tb", "family": "dipole layers between amorphous silica and largely crystalline hafnia", "design": {"dopant": "Tb", "codopant": "Ba", "share": 75}, "added_cations_1e14_per_cm2": {"Ba": 5.44, "Tb": 1.81}, "method": "Learned potentials made this structure. NEP89 quenched the two films, and PET-MAD relaxed them, and then, with every mass set to 25 u, melted the middle of the stack at 5000 K, held it at 3200 K for 4.5 ps, cooled it to 1400 K in 9 ps and then to 100 K, and relaxed it. r²SCAN in our DFT code at 500 eV (PAW, Γ point, dipole correction) then relaxed it for up to 12 steps, towards 0.12 eV/Å. Atoms tagged 0 stayed where the potentials put them, and those tagged 2 moved as one body. The undoped stacks' and crystalline oxides' values were calculated beforehand in our DFT code, with the same PAW files. A threshold shift is the vacuum step of a blank, which is the same stack with a layer of HfO₂, less this stack's. The learned potential is poor for open 4f shells, so it melted Y in place of Tb, and only the DFT relaxation tells the two apart. There Tb is trivalent, with its 4f electrons held in the core, so their levels are left out of the gap.", "check_against_measurements": "This method missed its check: for six elements, differences between mean shifts were 0.32 V off, where 0.25 was allowed and predicting no change gives 0.44. That supports a large change's direction, and not its size. The other quantities are unchecked. No measured shift was compared for Ba. No measured shift was compared for Tb.", "limits": "There is no silicon channel, gate metal or fixed charge, and the layer was put at the interface by hand. The potentials have no explicit long-range electrostatics. PET-MAD's energies favour large dipoles more than r²SCAN's do, so it probably exaggerates differences between layers. The slab's free faces can set its gap. The melt's height is fixed by an assumed volume for each oxide, which the added thickness mostly repeats.", "note": "This is one small glass. Its step scatters from glass to glass by 0.6 to 1.2 V, depending on the layer, so only the mean of many is a prediction. A state's shares are as our DFT code divides it among the atoms, and another division would give other shares.", "caution": "Some of these results are doubtful; see the notes after them.", "zero_of_the_shifts": "The blank only adds HfO₂ to HfO₂, which should shift nothing, yet its vacuum step lies 0.26 ± 0.05 V from that of the stack with no layer, for an unknown cause. So the zero of these shifts is unsure by about that much, and those from the blank were mostly more negative than the measured ones.", "threshold_shift_of_all_cells_V": {"mean": -1.059, "standard_error": 0.084, "cells": 127, "mean_from_the_stack_with_no_layer": -0.798}, "r2SCAN": {"vacuum_step_hafnia_less_silica_eV": 0.075, "slab_gap_eV": 3.455, "highest_filled_state_shares": {"O": 0.94, "Si": 0.0, "Hf": 0.04, "Ba": 0.02, "Tb": 0.0}, "lowest_empty_state_shares": {"O": 0.57, "Si": 0.1, "Hf": 0.02, "Ba": 0.16, "Tb": 0.15}, "threshold_shift_V": -1.683, "largest_force_left_eV_per_angstrom": 0.492, "dopants": {"Ba": {"effective_coordination_number": 5.38, "oxygen_bond_angstrom": 2.711, "share_of_its_oxygens_on_Si": 0.52, "share_of_its_oxygens_on_Hf": 0.44}, "Tb": {"effective_coordination_number": 3.87, "oxygen_bond_angstrom": 2.146, "share_of_its_oxygens_on_Si": 0.25, "share_of_its_oxygens_on_Hf": 0.75}}, "Si_O_Si_bridges": 44, "oxygens_on_one_Si": 8, "O_O_bonds": 0}, "structure_from_the_learned_potentials": {"cell_angstrom": [10.5, 10.5, 29.0], "elements": "O O O Si O Si O Si O O O Si Si O Si O Si O O Si O O O Si Si O O O Si Si O Si O Si O Si O Si O Si O O Si O Si O O O O Si O O O O O O O O O O Si O Si O Si O O O O O Si O Hf Hf O Hf O O O O O O Hf O Hf Hf O Hf O Hf O O O O O Hf Hf Hf O O Hf O Hf O O O O Hf Hf O O O Hf O O O Hf O O Hf O O O Hf O O O O O O Hf O Hf O O O Hf O O Hf O O Hf O O O O Ba O Ba O Tb O O O Tb Ba O Ba Ba Ba", "tags": "11101001101000111110100100000011100101010110010010110101001111001000111022211212212212111122111211121212112121212212112221222121211121221212122111111111111111111", "positions_angstrom": [[2.791, 5.528, 9.712], [4.768, 0.224, 9.63], [5.819, 5.788, 9.595], [3.048, 6.274, 8.239], [6.677, 3.71, 11.098], [3.704, 4.766, 5.773], [3.866, 1.414, 7.284], [3.585, 10.485, 10.69], [1.398, 7.589, 11.222], [5.513, 8.206, 5.159], [7.377, 6.172, 11.773], [8.765, 9.824, 6.091], [5.03, 0.634, 8.101], [2.208, 0.648, 5.335], [2.343, 8.462, 12.325], [3.662, 9.105, 11.556], [5.69, 7.277, 8.808], [9.373, 8.203, 11.833], [8.25, 1.788, 9.712], [8.962, 6.721, 6.283], [5.94, 5.298, 13.739], [8.94, 5.704, 7.562], [10.147, 10.12, 5.247], [5.263, 4.098, 14.597], [7.987, 1.631, 8.078], [7.657, 6.452, 5.312], [0.04, 3.918, 8.72], [5.44, 9.821, 7.209], [5.764, 9.775, 5.602], [8.961, 4.293, 8.359], [1.416, 3.489, 10.872], [6.948, 5.195, 10.549], [0.421, 1.393, 8.96], [3.611, 1.467, 5.683], [2.461, 5.691, 5.17], [7.246, 6.215, 13.466], [8.666, 0.412, 7.281], [7.654, 2.357, 11.161], [1.766, 6.825, 7.417], [0.952, 10.354, 8.873], [6.324, 6.992, 7.356], [8.366, 4.819, 9.776], [2.915, 3.973, 10.179], [6.371, 1.542, 8.151], [6.106, 6.777, 5.751], [1.144, 9.697, 12.272], [8.414, 3.063, 7.429], [5.112, 5.533, 5.347], [2.31, 10.426, 9.725], [1.471, 6.856, 5.808], [6.393, 8.355, 9.68], [10.461, 9.425, 9.753], [4.819, 0.511, 5.007], [4.994, 2.828, 13.515], [8.879, 8.308, 6.688], [4.17, 3.556, 11.078], [3.632, 4.993, 7.394], [3.628, 3.132, 5.361], [3.825, 4.467, 15.182], [8.884, 2.512, 12.131], [0.199, 8.768, 11.226], [7.029, 7.71, 13.954], [1.202, 9.896, 5.753], [1.726, 8.403, 5.274], [4.886, 2.344, 11.978], [1.096, 9.805, 7.358], [4.09, 7.516, 8.437], [7.354, 10.024, 5.275], [6.286, 1.478, 11.625], [2.584, 2.995, 8.898], [1.023, 2.828, 9.343], [10.402, 6.494, 5.541], [4.053, 9.341, 23.559], [9.31, 9.336, 23.571], [5.2, 0.588, 23.993], [2.982, 9.349, 19.838], [1.642, 4.106, 20.279], [0.274, 2.336, 22.175], [0.508, 4.195, 16.397], [5.526, 5.84, 22.174], [5.196, 4.091, 23.988], [6.946, 9.157, 18.413], [4.05, 5.837, 23.559], [8.056, 2.336, 21.988], [5.657, 0.48, 18.554], [1.391, 0.588, 22.457], [6.86, 4.153, 20.322], [0.346, 7.641, 18.468], [0.803, 0.756, 16.343], [8.281, 5.805, 19.846], [0.277, 9.338, 22.176], [8.051, 5.84, 21.988], [1.658, 0.575, 20.241], [9.43, 4.044, 20.021], [4.17, 4.111, 20.087], [1.386, 7.587, 22.453], [5.597, 4.126, 18.688], [3.036, 2.304, 19.866], [6.903, 7.525, 20.393], [2.76, 0.593, 23.932], [0.422, 0.562, 18.25], [10.453, 7.582, 23.986], [2.96, 5.848, 19.862], [5.196, 7.588, 23.99], [4.147, 7.568, 20.224], [6.916, 0.553, 20.255], [8.014, 0.588, 23.95], [5.594, 7.556, 18.861], [4.051, 2.337, 23.561], [6.912, 2.448, 18.435], [2.799, 5.834, 21.97], [9.402, 7.576, 19.958], [1.387, 4.086, 22.454], [2.805, 9.349, 21.971], [1.681, 2.376, 18.361], [5.531, 9.341, 22.18], [8.359, 2.304, 19.851], [6.876, 5.867, 18.345], [2.756, 4.089, 23.927], [9.308, 2.334, 23.571], [0.271, 5.835, 22.171], [9.553, 5.738, 18.195], [8.011, 7.588, 23.944], [6.642, 4.088, 22.47], [10.453, 4.085, 23.989], [6.181, 0.577, 16.639], [2.804, 2.336, 21.97], [8.495, 0.764, 14.898], [2.757, 7.59, 23.922], [9.456, 0.61, 19.965], [8.364, 9.374, 19.85], [0.186, 7.397, 16.408], [9.305, 5.834, 23.57], [4.448, 9.214, 18.283], [8.01, 4.087, 23.944], [8.06, 9.346, 21.989], [0.392, 4.044, 18.493], [10.457, 0.585, 23.991], [1.623, 7.589, 20.289], [6.646, 0.589, 22.474], [9.615, 9.378, 18.144], [5.53, 2.338, 22.18], [6.641, 7.589, 22.471], [4.155, 0.573, 20.008], [6.286, 3.667, 15.782], [4.384, 5.909, 18.24], [1.63, 5.876, 18.34], [0.009, 1.23, 13.83], [3.718, 1.174, 11.803], [6.979, 9.222, 11.805], [1.666, 9.267, 18.3], [9.589, 5.662, 16.028], [9.529, 2.335, 18.047], [8.65, 5.577, 13.996], [2.618, 7.749, 13.672], [7.65, 2.078, 16.328], [8.037, 9.119, 15.948], [4.411, 2.385, 18.227], [2.928, 2.2, 16.115], [2.814, 6.658, 15.944], [10.142, 5.52, 11.788]]}, "structure_after_r2SCAN": {"cell_angstrom": [10.5, 10.5, 29.0], "elements": "O O O Si O Si O Si O O O Si Si O Si O Si O O Si O O O Si Si O O O Si Si O Si O Si O Si O Si O Si O O Si O Si O O O O Si O O O O O O O O O O Si O Si O Si O O O O O Si O Hf Hf O Hf O O O O O O Hf O Hf Hf O Hf O Hf O O O O O Hf Hf Hf O O Hf O Hf O O O O Hf Hf O O O Hf O O O Hf O O Hf O O O Hf O O O O O O Hf O Hf O O O Hf O O Hf O O Hf O O O O Ba O Ba O Tb O O O Tb Ba O Ba Ba Ba", "tags": "11101001101000111110100100000011100101010110010010110101001111001000111022211212212212111122111211121212112121212212112221222121211121221212122111111111111111111", "positions_angstrom": [[2.848, 5.48, 9.721], [4.669, 0.132, 9.572], [5.76, 5.742, 9.478], [3.048, 6.274, 8.239], [6.522, 3.508, 10.647], [3.704, 4.766, 5.773], [3.866, 1.414, 7.284], [3.491, 10.239, 10.591], [1.152, 7.447, 10.748], [5.513, 8.206, 5.159], [7.086, 5.852, 11.772], [8.765, 9.824, 6.091], [5.03, 0.634, 8.101], [2.208, 0.648, 5.335], [2.157, 8.077, 11.963], [3.521, 8.8, 11.352], [5.688, 7.275, 8.812], [9.202, 8.002, 11.71], [8.294, 1.696, 9.698], [8.962, 6.721, 6.283], [5.8, 4.769, 13.837], [8.94, 5.704, 7.562], [10.147, 10.12, 5.247], [4.994, 3.574, 14.578], [7.987, 1.631, 8.078], [7.657, 6.452, 5.312], [0.04, 3.918, 8.72], [5.44, 9.821, 7.209], [5.764, 9.775, 5.602], [8.961, 4.293, 8.359], [1.38, 3.45, 10.86], [6.838, 5.051, 10.411], [0.4, 1.4, 8.924], [3.611, 1.467, 5.683], [2.461, 5.691, 5.17], [6.878, 5.905, 13.424], [8.666, 0.412, 7.281], [7.543, 2.286, 11.058], [1.766, 6.825, 7.417], [0.833, 10.336, 8.856], [6.324, 6.992, 7.356], [8.347, 4.827, 9.761], [2.895, 3.924, 10.202], [6.371, 1.542, 8.151], [6.106, 6.777, 5.751], [1.025, 9.361, 12.149], [8.414, 3.063, 7.429], [5.112, 5.533, 5.347], [2.181, 10.295, 9.702], [1.471, 6.856, 5.808], [6.38, 8.323, 9.722], [10.229, 9.493, 9.69], [4.819, 0.511, 5.007], [4.915, 2.322, 13.478], [8.879, 8.308, 6.688], [4.064, 3.356, 11.152], [3.632, 4.993, 7.394], [3.628, 3.132, 5.361], [3.506, 3.902, 14.978], [8.65, 2.628, 12.134], [-0.017, 8.614, 11.042], [6.447, 7.358, 13.866], [1.202, 9.896, 5.753], [1.726, 8.403, 5.274], [4.762, 2.049, 11.906], [1.096, 9.805, 7.358], [4.09, 7.516, 8.437], [7.354, 10.024, 5.275], [6.217, 1.347, 11.507], [2.576, 2.975, 8.891], [1.015, 2.818, 9.326], [10.402, 6.494, 5.541], [3.941, 8.171, 22.983], [9.198, 8.166, 22.996], [5.088, -0.582, 23.417], [2.928, 8.18, 19.265], [1.541, 2.924, 19.707], [0.162, 1.166, 21.599], [0.234, 2.867, 15.766], [5.413, 4.669, 21.598], [5.084, 2.92, 23.413], [6.904, 8.047, 17.764], [3.937, 4.667, 22.983], [7.944, 1.166, 21.412], [5.558, -0.678, 17.943], [1.279, -0.582, 21.881], [6.767, 2.997, 19.721], [0.28, 6.451, 18.033], [0.588, -0.435, 15.822], [8.183, 4.643, 19.32], [0.164, 8.167, 21.6], [7.939, 4.669, 21.412], [1.573, -0.6, 19.642], [9.335, 2.868, 19.478], [4.067, 2.943, 19.469], [1.274, 6.416, 21.877], [5.52, 3.002, 18.054], [2.965, 1.146, 19.292], [6.807, 6.402, 19.806], [2.648, -0.578, 23.356], [0.332, -0.585, 17.774], [10.341, 6.412, 23.411], [2.908, 4.676, 19.275], [5.083, 6.418, 23.414], [4.074, 6.431, 19.618], [6.806, -0.619, 19.669], [7.902, -0.582, 23.374], [5.555, 6.419, 18.251], [3.938, 1.167, 22.985], [6.806, 1.255, 17.858], [2.687, 4.664, 21.394], [9.306, 6.413, 19.468], [1.275, 2.916, 21.878], [2.693, 8.178, 21.396], [1.596, 1.219, 17.793], [5.419, 8.17, 21.604], [8.239, 1.127, 19.292], [6.865, 4.754, 17.763], [2.644, 2.919, 23.352], [9.196, 1.163, 22.995], [0.159, 4.664, 21.595], [9.536, 4.603, 17.734], [7.898, 6.418, 23.369], [6.529, 2.918, 21.894], [10.341, 2.914, 23.413], [5.982, -0.474, 15.977], [2.691, 1.165, 21.395], [8.252, -0.006, 14.106], [2.645, 6.42, 23.346], [9.356, -0.557, 19.447], [8.251, 8.212, 19.299], [0.149, 6.28, 15.91], [9.193, 4.664, 22.994], [4.366, 8.047, 17.645], [7.898, 2.917, 23.368], [7.948, 8.175, 21.413], [0.284, 2.847, 17.99], [10.345, -0.585, 23.416], [1.541, 6.415, 19.724], [6.533, -0.581, 21.898], [9.596, 8.196, 17.685], [5.418, 1.168, 21.605], [6.528, 6.419, 21.895], [4.082, -0.6, 19.406], [5.895, 2.917, 15.777], [4.352, 4.784, 17.702], [1.568, 4.678, 17.762], [-0.136, 0.973, 13.686], [3.632, 0.862, 11.766], [6.79, 9.109, 12.02], [1.638, 8.051, 17.712], [9.487, 4.568, 15.62], [9.444, 1.141, 17.547], [8.379, 5.554, 13.951], [2.35, 7.077, 13.142], [7.27, 1.098, 15.688], [8.54, 8.212, 15.347], [4.294, 1.213, 17.634], [2.776, 1.344, 15.584], [2.797, 6.369, 15.58], [10.013, 5.41, 11.84]]}, "notes_on_the_results": {"known_limit": "Where our DFT code holds a lanthanide's 4f shell in the core, it uses pslibrary's PAW files with an added f projector. That projector was set by agreement with VASP, so a repeat in VASP isn't wholly independent. "}, "run_times": ["melt and quench of 2 cells with the learned potential PET-MAD, 64 runs (161 atoms): 2,252 to 5,806 s each on 4 vCPUs (AMD EPYC, Intel Xeon).", "r²SCAN relaxation in our DFT code, 127 runs (161 atoms): 147 to 1,047 s each on 16 vCPUs (AMD EPYC, Intel Xeon).", "HSE06 single point in our DFT code, 4 runs (161 atoms): 501 to 868 s each on 16 vCPUs (AMD EPYC, Intel Xeon)."]}